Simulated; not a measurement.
{"formula": "ZnF2", "space_group": "P4_2/mnm", "property": "the elastic constants, and the bulk, shear and Young's moduli", "method": {"name": "small strains, starting from the crystal as relaxed in vdW-DF2", "program": "VASP 6.6.1", "run_in": "vdW-DF2", "as_run": ["VASP strained the relaxed crystal, in vdW-DF2."], "in_general": "The cell is strained slightly along each independent direction, its atoms are relaxed, and the elastic constants are read from the stresses, in the ground state's own method and magnetic order. The moduli are Hill's means for a dense polycrystal at 0 K. They say how a perfect crystal gives at first, and nothing of when it yields or breaks. Our DFT code, VASP or ABINIT gives the forces and stresses, and our own scripts fit the constants to them. Outside our DFT code they also relax the atoms, and they correct VASP's stress for its cutoff."}, "notes": ["VASP strained the relaxed crystal, in vdW-DF2."], "structure": {"cell": {"a": 4.834, "c": 3.236}, "sites": [["Zn", "2a", 0, 0, 0], ["F", "4f", 0.3032, 0.3032, 0]], "relaxed_in": "vdW-DF2", "starting_structure": "a measured one from the Crystallography Open Database"}, "values": {"bulk_modulus_in_GPa": 95, "shear_modulus_in_GPa": 32, "Young's_modulus_in_GPa": 85}, "notes_on_the_results": {"notes": ["Elastic constants in GPa (atoms relaxed under strains of about 1%, x along a and y in the plane of a and b): C₁₁ = 109, C₁₂ = 82.6, C₁₃ = 78.7, C₃₃ = 170, C₄₄ = 30.3, C₆₆ = 70.5.", "A polycrystal, by Hill's mean: bulk modulus 94.7 GPa, shear modulus 31.5 GPa, Young's modulus 85.2 GPa, Poisson's ratio 0.35."]}, "run_times": {"this_calculation": ["The learned potential PET-OMat, finite-difference Hessian to precondition DFT's relaxation, 4 runs (6 atoms): 18 to 20 s each on 4 vCPUs (AMD EPYC), summing to 77 s.", "VASP, vdW-DF2 relaxation in a fixed cell for the elastic constants, 4 runs (6 atoms, 216 k-points): from 47 s (3 steps) to 60 s (2 steps) on 16 vCPUs, summing to 3.7 min.", "Together these used 64 vCPU-minutes."]}}